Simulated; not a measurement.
{"material": "monolayer PdS₂ on Bi(0001)", "family": "contacts to monolayer semiconductors", "design": {"channel": "PdS2", "contact": "Bi", "face": null}, "system": "monolayer PdS₂ on Bi(0001)", "channel": "PdS₂", "contact": "Bi", "contact_structure": "arsenic type", "contact_face": "(0001)", "method": "One unstrained sheet on a slab of the contact, relaxed in r²SCAN+rVV10 by our DFT code, with 0.1 eV of Gaussian smearing, from a structure that the learned potential PET-MAD had chosen and relaxed. The free sheet's HSE06 band edges, with spin–orbit shifts from r²SCAN in VASP, are placed by the electrostatic potential at the sheet's innermost atoms. The values are the cells' weighted mean.", "check_against_measurements": {"summary": "Against published spectra of 18 monolayers on clean conductors (such as those of Bruix et al.), hole barriers were 0.20 eV off (root mean square, and 0.64 at worst), and the change from one channel to another 0.13 eV off, while three monolayer transistors' electron barriers (Xing et al. and Liu et al.) were 0.16 to 0.63 eV under the calculated ones. The change from one contact to another is much less sure: in those spectra it was 0.23 eV off, no better than predicting no change (0.20), and in devices, mostly of thicker flakes that were calculated as one sheet, it was 0.34 eV off against 0.42, a gain that rests on one laboratory's series, with only 5 of 14 large calculated changes measured at half their size or more. One more measured contact gave no result, as its relaxation didn't settle. A later comparison, with one spectrum each of MoSSe, WSSe, PtTe₂, phosphorene, arsenene and PbI₂ (such as that of Sakano et al.), was worse: their hole barriers were 0.38 eV off (0.73 for phosphorene), and a change of channel 0.41 eV, against 0.73 for predicting none. Beyond those, only the dichalcogenides of Mo and W, PtSe₂, InSe and GaSe were compared. The other properties, the metallic compounds and most of the other contacts weren't.", "properties": {"electron barrier": {"bar": "missed, with an error of 0.23 eV in a change of contact in spectra, against 0.20 for predicting no change, though it met the bar in devices and, over all the spectra, for a change of channel", "least_change_taken_as_resolved": "0.45 eV"}, "hole barrier": {"bar": "missed, with an error of 0.23 eV in a change of contact in spectra, against 0.20 for predicting no change, though it met the bar in devices and, over all the spectra, for a change of channel", "least_change_taken_as_resolved": "0.45 eV"}}, "failed": {"a barrier's change between two contacts, against spectra": "an error in a change of 0.23 eV, against a bar of 0.40 and 0.20 for predicting no change, though it beat that against devices"}}, "limits": "This is an ideal, clean and static contact to an undoped sheet, unlike a metal that is evaporated straight onto one. The free sheet's edges are moved rigidly, which leaves out the contact's screening of the gap and the mixing of their states. Barriers read from transistors can be far lower. Only pure Fe, Co and Ni have spin, and no charge density wave is looked for, though a contact's free top layer can relax into one. The sheet can shift one thin slab's work function by up to about 0.3 eV.", "definitions": "The electron barrier is the sheet's conduction edge less the Fermi level, and the hole barrier the Fermi level less its valence edge. The spacing is between the two facing planes of atoms. The work of separation parts the two without letting either relax.", "free_sheet": {"structure": "pentagonal", "lattice_A": [5.407, 5.526], "ionisation_energy_eV": 6.224, "electron_affinity_eV": 3.987}, "values": {"electron_barrier_eV": 0.412, "hole_barrier_eV": 1.825, "work_function_of_slab_underside_eV": 4.156, "vacuum_level_change_on_adding_sheet_eV": 0.291, "rigid_work_of_separation_J_per_m2": 0.364, "spacing_between_outer_planes_A": 2.776}, "cells": [{"contact_thickness": "6 planes", "contact_strains": [0.0292, -0.0153], "area_A2": 89.64, "weight": 0.5, "values": {"electron_barrier_eV": 0.41, "hole_barrier_eV": 1.827, "work_function_of_slab_underside_eV": 4.156, "vacuum_level_change_on_adding_sheet_eV": 0.29, "rigid_work_of_separation_J_per_m2": 0.362, "spacing_between_outer_planes_A": 2.777}, "largest_force_eV_per_A": 0.005, "structure_from_learned_potential": {"cell_A": [[5.407, 5.526, 0.0], [-10.814, 5.526, 0.0], [0.0, 0.0, 27.992]], "symbols": ["S", "S", "Pd", "Pd", "S", "S", "S", "S", "Pd", "Pd", "S", "S", "S", "S", "Pd", "Pd", "S", "S", "Bi", "Bi", "Bi", "Bi", "Bi", "Bi", "Bi", "Bi", "Bi", "Bi", "Bi", "Bi", "Bi", "Bi", "Bi", "Bi", "Bi", "Bi", "Bi", "Bi", "Bi", "Bi", "Bi", "Bi", "Bi", "Bi", "Bi", "Bi", "Bi", "Bi"], "positions_A": [[-12.137, 14.221, 20.992], [-10.552, 16.971, 20.976], [-9.99, 14.818, 20.344], [-7.275, 17.584, 20.352], [-9.43, 18.172, 19.699], [-7.836, 15.432, 19.739], [-6.725, 8.672, 20.934], [-5.13, 11.446, 20.951], [-4.578, 9.284, 20.296], [-1.87, 12.046, 20.244], [-4.041, 12.644, 19.65], [-2.421, 9.867, 19.67], [-6.717, 14.196, 20.976], [-5.12, 16.967, 20.981], [-4.58, 14.813, 20.276], [-1.876, 17.578, 20.304], [-4.034, 18.187, 19.681], [-2.414, 15.422, 19.663], [0.975, 4.274, 16.873], [-0.044, -0.155, 16.904], [-2.18, 7.588, 16.851], [-3.276, 3.166, 16.768], [-6.537, 6.503, 16.93], [-4.724, 8.359, 15.331], [-5.83, 3.974, 15.278], [2.846, 6.085, 15.288], [-9.051, 7.244, 15.332], [-1.48, 5.064, 15.232], [3.605, 3.684, 12.765], [-8.291, 4.789, 12.765], [0.36, 7.0, 12.765], [-0.721, 2.579, 12.765], [-3.965, 5.894, 12.765], [-2.163, 7.736, 11.179], [-3.244, 3.316, 11.179], [0.0, 0.0, 11.179], [-6.488, 6.631, 11.179], [1.081, 4.421, 11.179], [-4.686, 8.473, 8.598], [-5.768, 4.052, 8.598], [2.884, 6.263, 8.598], [-9.012, 7.368, 8.598], [-1.442, 5.158, 8.598], [0.36, 7.0, 7.0], [-0.721, 2.579, 7.0], [-8.291, 4.789, 7.0], [-3.965, 5.894, 7.0], [-7.209, 9.21, 7.0]]}, "structure_after_dft": {"cell_A": [[5.407, 5.526, 0.0], [-10.814, 5.526, 0.0], [0.0, 0.0, 27.992]], "symbols": ["S", "S", "Pd", "Pd", "S", "S", "S", "S", "Pd", "Pd", "S", "S", "S", "S", "Pd", "Pd", "S", "S", "Bi", "Bi", "Bi", "Bi", "Bi", "Bi", "Bi", "Bi", "Bi", "Bi", "Bi", "Bi", "Bi", "Bi", "Bi", "Bi", "Bi", "Bi", "Bi", "Bi", "Bi", "Bi", "Bi", "Bi", "Bi", "Bi", "Bi", "Bi", "Bi", "Bi"], "positions_A": [[-12.126, 14.249, 20.914], [-10.539, 16.987, 20.943], [-9.978, 14.848, 20.262], [-7.251, 17.612, 20.28], [-9.414, 18.188, 19.623], [-7.812, 15.467, 19.68], [-6.7, 8.696, 20.909], [-5.122, 11.46, 20.896], [-4.57, 9.309, 20.208], [-1.851, 12.079, 20.214], [-4.015, 12.687, 19.61], [-2.41, 9.914, 19.585], [-6.706, 14.211, 20.93], [-5.107, 16.993, 20.946], [-4.575, 14.841, 20.242], [-1.857, 17.602, 20.206], [-4.032, 18.209, 19.586], [-2.41, 15.434, 19.602], [0.986, 4.314, 16.826], [-0.033, -0.142, 16.9], [-2.138, 7.599, 16.842], [-3.244, 3.156, 16.709], [-6.498, 6.549, 16.911], [-4.678, 8.387, 15.28], [-5.808, 4.006, 15.244], [2.891, 6.082, 15.202], [-9.027, 7.259, 15.295], [-1.464, 5.09, 15.16], [3.605, 3.684, 12.792], [-8.291, 4.789, 12.792], [0.36, 7.0, 12.792], [-0.721, 2.579, 12.792], [-3.965, 5.894, 12.792], [-2.163, 7.736, 11.2], [-3.244, 3.316, 11.2], [0.0, 0.0, 11.2], [-6.488, 6.631, 11.2], [1.081, 4.421, 11.2], [-4.686, 8.473, 8.744], [-5.768, 4.052, 8.744], [2.884, 6.263, 8.744], [-9.012, 7.368, 8.744], [-1.442, 5.158, 8.744], [0.36, 7.0, 7.14], [-0.721, 2.579, 7.14], [-8.291, 4.789, 7.14], [-3.965, 5.894, 7.14], [-7.209, 9.21, 7.14]]}}, {"contact_thickness": "8 planes", "contact_strains": [0.0292, -0.0153], "area_A2": 89.64, "weight": 0.5, "values": {"electron_barrier_eV": 0.413, "hole_barrier_eV": 1.824, "work_function_of_slab_underside_eV": 4.157, "vacuum_level_change_on_adding_sheet_eV": 0.293, "rigid_work_of_separation_J_per_m2": 0.366, "spacing_between_outer_planes_A": 2.774}, "largest_force_eV_per_A": 0.009, "structure_from_learned_potential": {"cell_A": [[5.407, 5.526, 0.0], [-10.814, 5.526, 0.0], [0.0, 0.0, 32.094]], "symbols": ["S", "S", "Pd", "Pd", "S", "S", "S", "S", "Pd", "Pd", "S", "S", "S", "S", "Pd", "Pd", "S", "S", "Bi", "Bi", "Bi", "Bi", "Bi", "Bi", "Bi", "Bi", "Bi", "Bi", "Bi", "Bi", "Bi", "Bi", "Bi", "Bi", "Bi", "Bi", "Bi", "Bi", "Bi", "Bi", "Bi", "Bi", "Bi", "Bi", "Bi", "Bi", "Bi", "Bi", "Bi", "Bi", "Bi", "Bi", "Bi", "Bi", "Bi", "Bi", "Bi", "Bi"], "positions_A": [[-12.14, 14.225, 25.094], [-10.56, 16.976, 25.084], [-9.995, 14.824, 24.444], [-7.278, 17.589, 24.452], [-9.436, 18.176, 23.807], [-7.842, 15.44, 23.834], [-6.733, 8.681, 25.024], [-5.136, 11.453, 25.04], [-4.584, 9.29, 24.394], [-1.875, 12.052, 24.344], [-4.044, 12.65, 23.74], [-2.426, 9.871, 23.774], [-6.72, 14.201, 25.066], [-5.123, 16.972, 25.077], [-4.584, 14.82, 24.365], [-1.881, 17.586, 24.391], [-4.041, 18.194, 23.776], [-2.418, 15.43, 23.75], [0.97, 4.272, 20.971], [-0.042, -0.163, 21.002], [-2.183, 7.589, 20.952], [-3.279, 3.166, 20.864], [-6.539, 6.501, 21.028], [-4.726, 8.353, 19.423], [-5.834, 3.971, 19.371], [2.846, 6.081, 19.388], [-9.053, 7.24, 19.427], [-1.483, 5.066, 19.328], [3.605, 3.684, 16.866], [-8.291, 4.789, 16.866], [0.36, 7.0, 16.866], [-0.721, 2.579, 16.866], [-3.965, 5.894, 16.866], [-2.163, 7.736, 15.279], [-3.244, 3.316, 15.279], [0.0, 0.0, 15.279], [-6.488, 6.631, 15.279], [1.081, 4.421, 15.279], [-4.686, 8.473, 12.757], [-5.768, 4.052, 12.757], [2.884, 6.263, 12.757], [-9.012, 7.368, 12.757], [-1.442, 5.158, 12.757], [0.36, 7.0, 11.171], [-0.721, 2.579, 11.171], [-8.291, 4.789, 11.171], [-3.965, 5.894, 11.171], [-7.209, 9.21, 11.171], [-2.163, 7.736, 8.6], [-3.244, 3.316, 8.6], [0.0, 0.0, 8.6], [-6.488, 6.631, 8.6], [1.081, 4.421, 8.6], [2.884, 6.263, 7.0], [1.802, 1.842, 7.0], [-5.768, 4.052, 7.0], [-1.442, 5.158, 7.0], [-4.686, 8.473, 7.0]]}, "structure_after_dft": {"cell_A": [[5.407, 5.526, 0.0], [-10.814, 5.526, 0.0], [0.0, 0.0, 32.094]], "symbols": ["S", "S", "Pd", "Pd", "S", "S", "S", "S", "Pd", "Pd", "S", "S", "S", "S", "Pd", "Pd", "S", "S", "Bi", "Bi", "Bi", "Bi", "Bi", "Bi", "Bi", "Bi", "Bi", "Bi", "Bi", "Bi", "Bi", "Bi", "Bi", "Bi", "Bi", "Bi", "Bi", "Bi", "Bi", "Bi", "Bi", "Bi", "Bi", "Bi", "Bi", "Bi", "Bi", "Bi", "Bi", "Bi", "Bi", "Bi", "Bi", "Bi", "Bi", "Bi", "Bi", "Bi"], "positions_A": [[-12.133, 14.254, 24.972], [-10.547, 16.992, 25.002], [-9.985, 14.854, 24.32], [-7.258, 17.618, 24.338], [-9.422, 18.194, 23.682], [-7.82, 15.473, 23.737], [-6.707, 8.701, 24.969], [-5.129, 11.466, 24.956], [-4.577, 9.315, 24.268], [-1.858, 12.085, 24.273], [-4.022, 12.692, 23.668], [-2.417, 9.919, 23.644], [-6.714, 14.217, 24.987], [-5.115, 16.998, 25.003], [-4.582, 14.847, 24.3], [-1.864, 17.608, 24.265], [-4.038, 18.215, 23.643], [-2.417, 15.44, 23.662], [0.984, 4.309, 20.885], [-0.032, -0.149, 20.962], [-2.138, 7.592, 20.904], [-3.242, 3.15, 20.769], [-6.498, 6.544, 20.971], [-4.677, 8.38, 19.338], [-5.808, 3.998, 19.304], [2.893, 6.074, 19.262], [-9.028, 7.252, 19.355], [-1.465, 5.084, 19.218], [3.605, 3.684, 16.86], [-8.291, 4.789, 16.86], [0.36, 7.0, 16.86], [-0.721, 2.579, 16.86], [-3.965, 5.894, 16.86], [-2.163, 7.736, 15.261], [-3.244, 3.316, 15.261], [0.0, 0.0, 15.261], [-6.488, 6.631, 15.261], [1.081, 4.421, 15.261], [-4.686, 8.473, 12.848], [-5.768, 4.052, 12.848], [2.884, 6.263, 12.848], [-9.012, 7.368, 12.848], [-1.442, 5.158, 12.848], [0.36, 7.0, 11.252], [-0.721, 2.579, 11.252], [-8.291, 4.789, 11.252], [-3.965, 5.894, 11.252], [-7.209, 9.21, 11.252], [-2.163, 7.736, 8.802], [-3.244, 3.316, 8.802], [0.0, 0.0, 8.802], [-6.488, 6.631, 8.802], [1.081, 4.421, 8.802], [2.884, 6.263, 7.198], [1.802, 1.842, 7.198], [-5.768, 4.052, 7.198], [-1.442, 5.158, 7.198], [-4.686, 8.473, 7.198]]}}], "notes_on_the_results": {"notes": ["in the slab's own method the sheet's conduction edge lies at +0.07 eV from the Fermi level, so with 0.1 eV of smearing electrons enter that band and hold the Fermi level there; the electron barrier uses HSE06's edge with its spin–orbit shift, which lies at +0.34 eV from that one"]}, "run_times": ["starting structure from the learned potential PET-MAD, 2 runs (48 to 58 atoms): 39 to 53 s each on 16 vCPUs (AMD EPYC).", "r²SCAN+rVV10 relaxation in our DFT code, 2 runs (48 to 58 atoms): 470 to 637 s each on 16 vCPUs (AMD EPYC).", "r²SCAN+rVV10 single point in our DFT code, 2 runs (48 to 58 atoms): 130 to 255 s each on 16 vCPUs (AMD EPYC, Intel Xeon).", "r²SCAN+rVV10 single points on the whole and its two parts in our DFT code, 2 runs (48 to 58 atoms): 105 to 148 s each on 16 vCPUs (AMD EPYC)."]}